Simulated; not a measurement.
{"formula": "Ho(SO4)(OH)", "space_group": "P2_1/c", "property": "effective masses", "method": {"name": "r²SCAN without spin–orbit coupling or phonons, as the bare bands' conductivity masses, averaged over each edge's carriers at 300 K", "program": "Our DFT code and BoltzTraP2 26.3.1"}, "notes": ["A carrier's mass is the harmonic mean over directions.", "The distance to the next band is the least at one k-point, among the states within 0.1 eV of the edge.", "A density-of-states mass gives the effective density of states at 300 K, and can lie under the conductivity mass where a band isn't parabolic.", "Real 4f levels, which are left out, can lie within the gap, and then take the place of a band edge.", "The remaining notes are on the crystal's structure and ground state.", "Ho is calculated as trivalent, with its 4f electrons held in the core, so their moment and levels are left out. Its PAW file is pslibrary's, regenerated with an added f projector that was set by agreement with VASP.", "The gap in r²SCAN is usually too narrow, but the 4f levels that are left out, above all Pr's and Tb's, can really lie inside a wide gap, and make the real one narrower still."], "caution": "Some of these results are doubtful; see the notes after them.", "structure": {"cell": {"a": 7.923, "b": 10.897, "c": 10.915, "beta": 132.4}, "sites": [["Ho", "4e", 0.2123, 0.4378, 0.3723], ["Ho", "4e", 0.2777, 0.5745, 0.0899], ["H", "4e", 0.0441, 0.1193, 0.38], ["H", "4e", 0.4487, 0.5869, 0.6423], ["S", "4e", 0.1341, 0.17, 0.1351], ["S", "4e", 0.4104, 0.6916, 0.8667], ["O", "4e", 0.0302, 0.5446, 0.1301], ["O", "4e", 0.0491, 0.5941, 0.4018], ["O", "4e", 0.0982, 0.2003, 0.6583], ["O", "4e", 0.124, 0.1708, 0.9956], ["O", "4e", 0.2314, 0.6276, 0.8518], ["O", "4e", 0.3176, 0.74, 0.7051], ["O", "4e", 0.3561, 0.1237, 0.2842], ["O", "4e", 0.4053, 0.1049, 0.5727], ["O", "4e", 0.4855, 0.0117, 0.8573], ["O", "4e", 0.4971, 0.7057, 0.4831]], "relaxed_in": "r²SCAN", "starting_structure": "a measured one from the Crystallography Open Database"}, "values": {"electron_mass_mₑ": 1.7, "electron_masses_by_direction_mₑ": {"at 3° from a": 1.4, "at 3° from the normal to the ab plane": 1.7, "along b": 2.5}, "electron_density_of_states_mass_mₑ": 1.4, "effective_density_of_conduction_states_at_300_K_per_cm3": 4.1e+19, "conduction_bottom_at": "Γ", "distance_to_the_next_conduction_band_eV": 0.07, "hole_mass_mₑ": 7.8, "hole_masses_by_direction_mₑ": {"at 10° from a": 6.0, "along b": 7.0, "at 10° from the normal to the ab plane": 13}, "hole_density_of_states_mass_mₑ": 6.1, "effective_density_of_valence_states_at_300_K_per_cm3": 3.8e+20, "valence_top_at": "Γ", "distance_to_the_next_valence_band_eV": 0.0}, "ground_state": {"method": "r²SCAN", "program": "our DFT code", "energy_above_hull_meV_per_atom": 0, "magnetic_order_without_4f_moments": "none"}, "notes_on_the_results": {"on_the_method": {"known_error": "We have no test on bands as narrow as its holes', whose masses depend strongly on the functional, and whose real carriers often hop as small polarons."}}, "run_times": {"this_property": ["Our DFT code, r²SCAN single point with band energies, 5 runs (64 atoms, 16 k-points): from 27 s (bands at 32 k-points) to 3.2 min (bands at 320 k-points) on 16 vCPUs (AMD EPYC), summing to 9.2 min.", "BoltzTraP2, band interpolation and Boltzmann transport (64 atoms, 21 bands, 225 irreducible k-points): 7 s on 4 vCPUs (AMD EPYC).", "Together these used 2.5 vCPU-hours."]}}